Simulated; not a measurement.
{"formula": "Ti2PdPt", "space_group": "P4/mmm", "property": "magnetic ordering temperature, exchange couplings and magnons", "method": {"name": "r²SCAN linear response, with a classical Monte Carlo", "program": "The DFT code and UppASD 6.0.2"}, "notes": ["The spins are turned slightly, with all the electrons free to relax, and the energy is mapped on E = −Σ J e·e over pairs of unit vectors, so a positive J favours parallel spins.", "The Curie–Weiss temperature is much rougher than an ordering temperature, and can have the wrong sign where couplings compete.", "A coupling's neighbours are the number of such pairs that an atom of its first site has, on average.", "The values leave out spin–orbit coupling.", "The remaining notes are on the crystal's structure and ground state.", "r²SCAN can give a metal moments that are too large, or that the real one lacks, and can choose the wrong order."], "caution": "Some of these results are doubtful; see the notes after them.", "structure": {"cell": {"a": 2.824, "c": 7.728}, "sites": [["Ti", "2g", 0, 0, 0.2517], ["Pd", "1c", 0.5, 0.5, 0], ["Pt", "1d", 0.5, 0.5, 0.5]], "relaxed_in": "r²SCAN", "starting_structure": "a calculated one from the Alexandria database"}, "values": {"neel_temperature_K": 133, "mean_field_temperature_K": 320, "curie_weiss_temperature_K": 240, "model_keeps_the_order": true, "magnon_bandwidth_meV": 600, "mean_spins_with_what_they_induce_μB": {"Ti": 0.78}, "chief_couplings": [{"pair": "Ti–Ti", "distance_Å": 2.82, "neighbours": 4, "spins": "parallel", "J_meV": 28.3}, {"pair": "Ti–Ti", "distance_Å": 3.84, "neighbours": 1, "spins": "opposed", "J_meV": -2.4}, {"pair": "Ti–Ti", "distance_Å": 3.89, "neighbours": 1, "spins": "opposed", "J_meV": -2.2}, {"pair": "Ti–Ti", "distance_Å": 3.99, "neighbours": 4, "spins": "parallel", "J_meV": -5.6}, {"pair": "Ti–Ti", "distance_Å": 4.81, "neighbours": 4, "spins": "opposed", "J_meV": 0.6}, {"pair": "Ti–Ti", "distance_Å": 5.65, "neighbours": 4, "spins": "parallel", "J_meV": -4.3}]}, "ground_state": {"method": "r²SCAN", "program": "dft", "energy_above_hull_meV_per_atom": 33, "magnetic_order": "antiferromagnetic"}, "notes_on_the_results": {"notes": ["In this calculation it is a metal.", "All of one atom's couplings add up to: Ti +82.7 meV. In such a sum each counts as positive where it favours this order. The model fades them out between 12 and 24 Å, and each sum is of the faded ones, though the chief couplings are given whole. In the model, parallel spins lie 10 meV per spin above this order, with the structure held.", "In the model this order is stable against every small turn, so no spiral, canting or other order lies lower.", "Moments this small change their size as they turn, which the model leaves out, so the temperatures may be wrong by a factor of two or more. Couplings that oppose this order cancel 43% of those that favour it. The Monte Carlo's figure is sensitive to errors in that share.", "The magnons are from linear spin-wave theory without anisotropy, and long waves travel at 8.0 km/s. But the long waves depend too much on distant couplings for that to be given as a value. The higher magnons would be broadened by the electrons' spin flips. The model holds these small moments at a fixed size, so its magnons may be far off.", "The response is on a k-mesh of 2,023 points, with a smearing of 0.1 eV.", "A metal's distant couplings converge slowly. In our test on 142 metals of up to 16 atoms, by the force theorem, a k-mesh 1.5 times as fine, with the couplings faded out by 36 Å, changed the mean-field temperature by a median 1%. It changed those stiffnesses and magnon speeds that we would give as values by a median 3%, and one in ten by over 14%, and it reversed the order's stability against small turns in 9 of the metals."]}, "run_times": {"this_property": ["r²SCAN single point (4 atoms, 256 k-points, spin-polarised, light settings): 6 s on 4 vCPUs (Intel Xeon).", "r²SCAN single point with exchange couplings (4 atoms, 2,023 k-points, spin-polarised): 7.3 min on 8 vCPUs (Intel Xeon).", "UppASD, classical Heisenberg Monte Carlo temperature scan with the model's ground state and spin waves (2 spins and 1,876 couplings per cell, supercells of some thousands of spins): 11 min on 4 vCPUs (AMD EPYC).", "Together these used 1.7 vCPU-hours."]}}